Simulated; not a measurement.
{"formula": "K4In2S5", "space_group": "P-1", "property": "relaxed structure and formation energy", "method": {"name": "r²SCAN+rVV10", "program": "dft"}, "notes": ["The hull is built from a list of measured and predicted phases of these elements, in the same method. Most of those were relaxed by a learned potential and then loosely by DFT, which in a few left the potential's cell as it was.", "A label such as K1 counts that element's sites, in the structure's order.", "The formation energy is relative to bcc K, fcc In and orthorhombic S₈.", "Our list of phases has no other structure of this formula, so none was compared.", "The gap in r²SCAN+rVV10 is typically 20 to 30% too narrow, by our tests."], "structure": {"cell": {"a": 7.407, "b": 8.938, "c": 10.578, "alpha": 72.93, "beta": 70.67, "gamma": 87.13}, "sites": [["K", "2i", 0.0028, 0.2913, 0.4124], ["K", "2i", 0.0352, 0.6903, 0.0467], ["K", "2i", 0.2847, 0.9689, 0.1666], ["K", "2i", 0.3837, 0.3198, 0.5852], ["In", "2i", 0.3764, 0.9047, 0.6754], ["In", "2i", 0.4714, 0.5126, 0.1591], ["S", "2i", 0.2356, 0.6127, 0.3267], ["S", "2i", 0.247, 0.0266, 0.8572], ["S", "2i", 0.2762, 0.0319, 0.4632], ["S", "2i", 0.2886, 0.6195, 0.7342], ["S", "2i", 0.3158, 0.3343, 0.0778]], "relaxed_in": "r²SCAN+rVV10", "before_relaxation": {"source": "a guess, made by putting other elements into another crystal's structure, and relaxing or resizing it with learned potentials", "space_group": "P-1", "cell": {"a": 7.44, "b": 9.063, "c": 10.607, "alpha": 73.12, "beta": 71.14, "gamma": 86.2}, "sites": [["K", "2i", 0.0062, 0.2956, 0.4139], ["K", "2i", 0.0367, 0.6923, 0.0467], ["K", "2i", 0.285, 0.9741, 0.1634], ["K", "2i", 0.4053, 0.3102, 0.5927], ["In", "2i", 0.3768, 0.9045, 0.6732], ["In", "2i", 0.4691, 0.5111, 0.1586], ["S", "2i", 0.23, 0.6195, 0.3171], ["S", "2i", 0.2475, 0.0232, 0.8563], ["S", "2i", 0.2784, 0.0279, 0.4597], ["S", "2i", 0.2965, 0.6233, 0.7277], ["S", "2i", 0.3166, 0.3383, 0.0735]]}}, "values": {"formation_energy_eV_per_atom": -1.23, "energy_above_hull_meV_per_atom": 3, "cohesive_energy_eV_per_atom": 3.45, "band_gap_eV": 2.59, "gap_is_direct": true, "least_direct_gap_eV": 2.59, "density_g_per_cm3": 2.88, "volume_Å3_per_atom": 28.67, "magnetic_order": "none", "dimensions_of_bonding": 3, "is_polar": false, "nearest_neighbours_Å": {"In–S": 2.39, "K–S": 3.0}, "neighbours": {"K1": "6 S at 3.00 to 3.45 Å", "K2": "7 S at 3.22 to 3.70 Å", "K3": "5 S at 3.11 to 3.39 Å [distorted KS₅ square pyramid; 1 more S at 4.03 Å]", "K4": "6 S at 3.18 to 3.61 Å, 1 K at 3.42 Å and 1 In at 3.55 Å [1 more S at 3.97 Å]", "In1 and In2": "4 S at 2.39 to 2.53 Å [InS₄ tetrahedron, angles 92 to 127°]", "S1": "1 In at 2.39 Å and 6 K at 3.08 to 3.61 Å", "S2": "1 In at 2.39 Å and 5 K at 3.18 to 3.39 Å", "S3 and S5": "2 In at 2.49 to 2.53 Å (83 to 88° apart) and 4 K at 3.05 to 3.70 Å", "S4": "2 In at 2.48 and 2.50 Å (103° apart) and 5 K at 3.00 to 3.46 Å"}, "shortest_distances_of_other_pairs_Å": {"In–In": 3.32}, "lowest_mixture_of_other_formulas": [{"formula": "K3InS3", "space_group": "C2/m", "share_of_atoms": 0.636, "formation_energy_eV_per_atom": -1.274, "structure_is_by_analogy": true}, {"formula": "KInS2", "space_group": "C2/c", "share_of_atoms": 0.364, "formation_energy_eV_per_atom": -1.162, "structure_is_from": "the Materials Project"}], "energy_above_that_mixture_meV_per_atom": 3}, "notes_on_the_results": {"notes": ["DFT reaches this structure both by itself and after a learned potential has taken the relaxation's first steps. No distortion of lower symmetry was looked for, except any that an order of spins or orbitals brings, so the crystal may be unstable against one.", "Through its 4 S, each In shares an edge with 1 In, and a corner with 1 In (In–S–In 103°). That count leaves out K.", "No moments survive from a start with parallel spins.", "The band gap is direct, at Γ."], "on_the_method": {"known_error": "On compounds with a large volume per atom in our tests, it missed measured formation enthalpies by 0.06 eV per atom and volumes by 1.7% on average. Its competing phases and elements may have used any of our builds. Put on one zero, their energies agreed within 0.13 meV per atom in nine of ten, but about one magnetic run in fifty ended in another state."}}, "run_times": {"relaxation_and_ground_state": ["The learned potential PET-MAD, first guess at the structure, which DFT may not use (22 atoms): 14 s on 4 vCPUs (AMD EPYC).", "r²SCAN+rVV10 single point, 3 runs (22 atoms): from 23 s (18 k-points, spin-polarised) to 37 s (72 k-points) on 16 vCPUs (Intel Xeon), summing to 84 s.", "r²SCAN+rVV10 relaxation, 2 runs (22 atoms): 15 s (12 k-points, 5 steps) and 27 s (18 k-points, 6 steps) on 16 vCPUs (Intel Xeon).", "r²SCAN+rVV10 single point with band energies, 2 runs (22 atoms, 18 k-points): 12 s (bands at 7 k-points) and 35 s (bands at 76 k-points) on 16 vCPUs (Intel Xeon).", "Together these used 47 vCPU-minutes."]}}